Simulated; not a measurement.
{"formula": "Ca5Ga2Si", "space_group": "I4/mcm", "property": "electric field gradients and quadrupole couplings", "method": {"name": "r²SCAN", "program": "dft", "known_error": "These runs use the DFT code's usual PAW data, as the ground state did."}, "notes": ["The gradients are for atoms at rest. Vzz is the tensor's principal value of largest size. A coupling is the size of eQVzz/h, for the isotope's tabulated quadrupole moment Q (Stone, IAEA, INDC(NDS)-0833, 2021). A site's number counts its element's sites in the structure's order.", "The gradients are those of the magnetic state, whose order, uneven filling of the orbitals or slight distortion can give a site a gradient or an asymmetry that the structure's symmetry forbids. Where it makes a site's atoms differ, the largest is given. An NQR line leaves out the hyperfine field of that order, which would split it."], "caution": "Some of these results are doubtful; see the notes after them.", "structure": {"cell": {"a": 7.845, "c": 14.626}, "sites": [["Ca", "4c", 0, 0, 0], ["Ca", "16l", 0.1796, 0.6796, 0.1439], ["Ga", "8h", 0.3899, 0.8899, 0], ["Si", "4a", 0, 0, 0.25]], "relaxed_in": "r²SCAN", "starting_structure": "a calculated one from the Alexandria database"}, "values": {"sites": {"Ca1": {"Vzz_1e21_V_per_m2": 2.29, "asymmetry": 0.0, "isotope": "43Ca", "quadrupole_coupling_size_MHz": 2.26, "highest_NQR_line_MHz": 0.484}, "Ca2": {"Vzz_1e21_V_per_m2": 1.15, "asymmetry": 0.47, "isotope": "43Ca", "quadrupole_coupling_size_MHz": 1.13, "highest_NQR_line_MHz": 0.237}, "Ga": {"Vzz_1e21_V_per_m2": -6.97, "asymmetry": 0.31, "Vzz_axis": "at right angles to c (towards a neighbouring Ga)", "isotope": "69Ga", "quadrupole_coupling_size_MHz": 28.8, "highest_NQR_line_MHz": 14.6}, "Si": {"Vzz_1e21_V_per_m2": 0.07, "asymmetry": 0.0}}}, "ground_state": {"method": "r²SCAN", "program": "dft", "energy_above_hull_meV_per_atom": 46, "magnetic_order": "ferromagnetic", "kind_of_order_is_decided_in_this_method": false}, "notes_on_the_results": {"notes": ["By Löwdin's projections in the DFT code, Ga's p orbital along the axis of Vzz holds 0.92 electrons, and the two across it 0.92 each on average. These counts move charge from anions to cations, so they compare only between sites with like neighbours, and to about 0.03 electron. In our tests an imbalance of under 0.2 electron followed the gradient poorly.", "At Ca1, Ca2 and Si, a coarser mesh of k-points may change the gradient by up to a quarter, or by 0.04 × 10²¹ V/m² where it is small.", "The remaining notes are on the crystal's structure and ground state.", "The magnetic order is undecided, since the lowest states are too close to rank with confidence. DFT often gives a metal weak moments that the real one lacks, so this one's may not be real."]}, "run_times": {"this_property": ["r²SCAN single point with electric field gradients (16 atoms, 432 k-points, spin-polarised): 2.1 min on 4 vCPUs (Intel Xeon).", "r²SCAN single point with electric field gradients on a coarser k-mesh as a check (16 atoms, 200 k-points, spin-polarised): 77 s on 4 vCPUs (Intel Xeon).", "r²SCAN single point, 2 runs (16 atoms, 200 k-points, spin-polarised): 46 to 89 s each on 16 vCPUs (AMD EPYC).", "Together these used 50 vCPU-minutes."]}}